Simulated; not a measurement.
{"formula": "Li2CaRuF8", "space_group": "Cmmm", "property": "refractive index and optical absorption", "method": {"name": "r²SCAN by independent particles, moved to HSE06's gap, without excitons, local fields, phonons or spin–orbit coupling", "program": "dft", "known_error": "We have no test on magnets, and in our tests on 54 other crystals with direct gaps over 1.2 eV, it missed the refractive index measured below the gap by 3% on average."}, "notes": ["The onsets share the error of HSE06's gap. In our one test on a magnet of a 4d or 5d metal HSE06's gap was about 2 eV wider than the measured one, and in 44 magnetic insulators of 3d metals it missed by 0.7 eV on average.", "The remaining notes are on the crystal's structure and ground state.", "r²SCAN can choose the wrong magnetic order, or give one to a crystal that really has none."], "caution": "Some of these results are doubtful; see the notes after them.", "values": {"refractive_index_at_long_wavelengths": 1.54, "electronic_permittivity": 2.38, "refractive_index_at_589_nm": 1.56, "refractive_index_at_589_nm_by_polarisation": {"along a": 1.51, "along b": 1.62, "along c": 1.55}, "birefringence_at_long_wavelengths": 0.095, "birefringence_at_589_nm": 0.104, "abbe_number": 45, "onset_of_direct_absorption_at_1_per_μm_eV": 4.11, "onset_above_band_gap_eV": 1.12, "onset_of_direct_absorption_at_10_per_μm_eV": 5.65, "direct_absorption_at_589_nm_per_μm": 0, "efficiency_of_an_ideal_solar_cell_0.5_μm_thick_by_direct_absorption_percent": 0.1}, "structure": {"cell": {"a": 6.351, "b": 6.893, "c": 6.761}, "sites": [["Li", "4k", 0, 0, 0.2076], ["Ca", "2b", 0.5, 0, 0], ["Ru", "2c", 0.5, 0, 0.5], ["F", "4i", 0, 0.1844, 0], ["F", "4j", 0, 0.2293, 0.5], ["F", "8o", 0.2947, 0, 0.283]], "relaxed_in": "r²SCAN", "starting_structure": "a calculated one from the Alexandria database"}, "ground_state": {"method": "r²SCAN", "program": "dft", "energy_above_hull_meV_per_atom": 68, "magnetic_order": "antiferromagnetic"}, "notes_on_the_results": {"notes": ["Every transition is moved up by 1.88 eV, which makes the least direct gap 3.00 eV, as in HSE06. That is also its band gap, to within 0.02 eV.", "The transition across r²SCAN's least direct gap is forbidden or nearly so: its Kane energy 2|p|²/m is under 0.01 eV. No transition at that point up to 3.0 eV higher has a mean Kane energy of 1 eV.", "Direct absorption that is under 1 per μm, but can still matter in a thick piece, begins at the least direct gap of 3.00 eV.", "Some polarisation reaches 1 per μm at 3.83 eV, but from 4.22 to 5.03 eV none does, and only at 5.22 eV do they all. By axis, it is first reached at 4.11 eV along a, 3.83 eV along b and 5.11 eV along c. In between, the strongest absorption falls back to 0.00 per μm, at 4.62 eV.", "Up to 10 eV, the mean ε₂, smoothed by 0.1 eV, has 5 peaks, of which the lowest in energy and the most prominent are 0.11 at 4.2 eV, 3.1 at 6.6 eV, 0.76 at 8.0 eV and 3.2 at 9.5 eV.", "Sunlight (AM1.5G) offers 1.9 mA/cm² above the band gap of 2.99 eV, of which a film 500 nm thick on a mirror, with no reflection at its front, absorbs 0.0. With only the radiative loss of a perfect absorber with that gap, a film's efficiency would be 0.1%. That is as uncertain as the absorption near the edge.", "The shift exceeds the gap that it corrects, so the strength of the absorption near the edge is uncertain. Where that absorption is strong, the index is uncertain too, even at long wavelengths. In a magnet one shift for all transitions is crude, and those within an ion's own shell, which colour many such crystals, are missing.", "A weaker band lies below the main absorption, and the onset at 1 per μm may be either's.", "The remaining notes are on the crystal's structure and ground state.", "Without a U, the gap in r²SCAN of a compound with moments on an open d shell can be several times too narrow.", "The ground state leaves out spin–orbit coupling, which is strong on Ru, and can change or remove the moments, and with them the order and any gap."]}, "run_times": {"this_property": ["HSE06 single point with band energies (24 atoms, 32 k-points, bands at 4 k-points, spin-polarised): 59 s on 16 vCPUs (Intel Xeon).", "r²SCAN single point with independent-particle optics (24 atoms, 128 k-points, 175 bands, k·p interpolation between the k-points, spin-polarised): 67 s on 16 vCPUs (Intel Xeon).", "r²SCAN single point with independent-particle optics (24 atoms, 128 k-points, 1 k-point for the optics, 51 empty bands, spin-polarised): 39 s on 16 vCPUs (Intel Xeon).", "Together these used 44 vCPU-minutes."]}}